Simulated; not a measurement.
{"formula": "Rb2TlAlO4", "space_group": "I-4", "property": "spin–orbit splittings at the band edges", "method": {"name": "r²SCAN with spin–orbit coupling", "program": "dft", "known_error": "In our tests on 11 semiconductors with no atom heavier than tellurium, r²SCAN's split-off energies were typically 5% under the measured ones (in Carrier and Wei, arXiv:cond-mat/0403409), while its gaps are usually too narrow, and its spin splittings have had only one test against measurement (Sakano et al., arXiv:1205.3005)."}, "notes": ["The bands, and so the gap, were made self-consistent with spin–orbit coupling, with no atom moved.", "Coordinates of k are in the reciprocal axes of the conventional cell.", "The remaining notes are on the crystal's structure and ground state.", "The gap in r²SCAN is typically 20 to 30% too narrow, by our tests."], "values": {"r²SCAN_gap_without_the_coupling_eV": 2.32, "r²SCAN_gap_with_the_coupling_eV": 2.31, "valence_top_at": "near k = (0.33, 0.62, 0.04)", "conduction_bottom_at": "Γ", "valence_spin_splitting_meV": 24, "conduction_spin_splitting_meV": 0, "conduction_spin_splitting_coefficient_α_eV_Å": "under 0.05"}, "structure": {"cell": {"a": 6.015, "c": 7.835}, "sites": [["Rb", "2a", 0, 0, 0], ["Rb", "2c", 0, 0.5, 0.25], ["Tl", "2b", 0, 0, 0.5], ["Al", "2d", 0, 0.5, 0.75], ["O", "8g", 0.1299, 0.2833, 0.633]], "relaxed_in": "r²SCAN", "starting_structure": "a calculated one from the Alexandria database"}, "ground_state": {"method": "r²SCAN", "program": "dft", "energy_above_hull_meV_per_atom": 60, "magnetic_order": "none"}, "notes_on_the_results": {"notes": ["Without the coupling, neither edge is a threefold level that lies clear of the other bands, so no split-off energy is given.", "Spins at the valence edge: the band's two branches lie 24 meV apart. The edge is a valley away from the k-points at which time reversal makes them meet, so it has no linear coefficient. Of such points the band comes nearest to the edge at the zone-boundary point k = (0.5, 0.5, 0), 60 meV lower, near which its branches part by 2αk, with α of 0.32 eV Å roughly along [1 −1 0], 0.06 along [0 0 1], and next to nothing at right angles to both.", "Spins at the conduction edge: the band's two branches lie within 1 meV of each other. Near Γ they have no splitting that is linear in k, or one with a coefficient under 0.05 eV Å. The fit gives about 0.009, which is too small to be resolved here."]}, "run_times": {"this_property": ["r²SCAN+SOC single point with band energies (8 atoms, 4×4×4 k-mesh, with a search for the band edges over many further k-points): 15 s on 16 vCPUs (Intel Xeon)."]}}